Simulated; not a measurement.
{"formula": "Ru2Ir3", "space_group": "P2_1/m", "property": "Bader charges", "method": {"name": "r²SCAN, with Bader's analysis of the density", "program": "our DFT code", "known_error": "In our tests on over 100 crystals, our DFT code's and VASP's mean charges of an element differed by 0.01 e in the median, and by about 0.3 e at most, in perchlorates, where our DFT code's match a calculation with all the electrons."}, "notes": ["Sites are numbered by element in the order of the structure's list, and are given only where an element's atoms differ by 0.05 e or more.", "A Bader charge is not an oxidation state: in a salt it's usually smaller, and in an alloy it also counts how the atoms share the space.", "Our own script averages the atoms' charges, and gives any maximum of the density on a bond between two like atoms of a non-metal or metalloid to those atoms.", "Electrons between the atoms, as in an electride, count as an atom's unless the density has a maximum there.", "The values leave out spin–orbit coupling."], "caution": "The crystal's structure or ground state is in some doubt; see the notes after the results.", "structure": {"cell": {"a": 4.72, "b": 4.329, "c": 7.217, "beta": 109.13}, "sites": [["Ru", "2e", 0.1655, 0.25, 0.5002], ["Ru", "2e", 0.7654, 0.25, 0.6966], ["Ir", "2e", 0.3661, 0.25, 0.8973], ["Ir", "2e", 0.5672, 0.25, 0.3038], ["Ir", "2e", 0.9687, 0.25, 0.1016]], "relaxed_in": "r²SCAN", "starting_structure": "a calculated one from the Alexandria database"}, "values": {"mean_charges_e": {"Ru": 0.23, "Ir": -0.15}, "charges_of_unlike_sites_e": {"Ir1": -0.11, "Ir2": -0.22, "Ir3": -0.14}, "mean_basin_volumes_Å3": {"Ru": 12.9, "Ir": 14.6}}, "ground_state": {"method": "r²SCAN", "program": "our DFT code", "energy_above_hull_meV_per_atom": 29, "magnetic_order": "none"}, "notes_on_the_results": {"notes": ["The remaining notes are on the crystal's structure and ground state.", "Another structure of this formula, one from Alexandria in space group C2/c, lies 12 meV per atom below the crystal."]}, "run_times": {"this_property": ["Our DFT code, r²SCAN single point with Bader charges (10 atoms, 640 k-points): 31 s on 16 vCPUs (Intel Xeon)."]}}